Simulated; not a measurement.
{"series": "The size of Ge on a site of Ti in metals", "what_changes": "the host", "about": "These values are gathered from the members' own records, and the series may have further members that aren't given here. A pair of members is compared in the methods that have both. The methods disagree on it if two put it in opposite orders, each by more than any stated margin, and it's otherwise too close to tell if one is within that margin. Signs are counted likewise. A percentage is null where the mean size is within the margin. Agreement between methods doesn't show that they're right.", "quantities": [{"quantity": "the relaxation volume, in Å³", "methods_and_checks": ["Plane-wave PAW DFT, from supercells' stresses, with each method on its own lattice. On about 4×4×4 k-points the main method (PBEsol, or RPBE in Fe, Co and Ni) missed 63 measured volumes of solutes and vacancies in elemental metals by just over 25% of their mean size on average, with every clear sign right, which narrowly fails a mark that was set beforehand. It was worst in iron and for both vacancies that were checked, whose contractions came out about twice the measured ones. No compound was checked. The series' departures from straight lines depend on the k-mesh, and are unsure."], "members": [{"member": "C54 TiSi2", "PBEsol": 5.0, "r²SCAN": 5.2, "RPBE": 6.6}, {"member": "rock-salt TiC", "PBEsol": 0.8, "r²SCAN": 0.4, "RPBE": 0.9}], "agreement": {"margin": 0.7, "all methods": {"on_each_member's_sign": {"agree": 1, "disagree": 0, "too_close_to_tell": 1}, "on_each_pair's_order": {"agree": 1, "disagree": 0}}, "r²SCAN against PBEsol": {"on_each_member's_sign": {"agree": 1, "disagree": 0, "too_close_to_tell": 1}, "on_each_pair's_order": {"agree": 1, "disagree": 0}, "mean_difference": -0.1, "mean_absolute_difference_as_percent_of_the_mean_size": 10.3, "mean_absolute_difference_in_changes_between_members_as_percent_of_their_mean_size": 14.3}, "RPBE against PBEsol": {"on_each_member's_sign": {"agree": 2, "disagree": 0}, "on_each_pair's_order": {"agree": 1, "disagree": 0}, "mean_difference": 0.85, "mean_absolute_difference_as_percent_of_the_mean_size": 29.3, "mean_absolute_difference_in_changes_between_members_as_percent_of_their_mean_size": 35.7}}}]}